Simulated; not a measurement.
{"formula": "SrIrAl2", "space_group": "R-3m", "property": "relaxed structure and formation energy", "method": {"name": "r²SCAN", "program": "dft", "known_error": "On alloys and other crystals with few anions or none in our tests, it missed measured formation enthalpies by 0.05 eV per atom and volumes by 1.5% on average. Its competing phases and elements may have used any of our builds. Put on one zero, their energies agreed within 0.13 meV per atom in nine of ten, but about one magnetic run in fifty ended in another state."}, "notes": ["A learned potential took the relaxation's first steps, and DFT finished it. No distortion of lower symmetry was looked for, except any that an order of spins or orbitals brings, so the crystal may be unstable against one.", "The values with spin–orbit coupling rest on a further run, with no atom moved. All the others leave it out.", "The hull is built from a list of measured and predicted phases of these elements, in the same method. Most of those were relaxed by a learned potential and then loosely by DFT, which in a few left the potential's cell as it was.", "In our tests the cohesive energies of 22 transition metals missed by 0.4 eV per atom on average, and a compound carries its elements' errors in proportion.", "The states at the Fermi level are averaged over about 0.1 eV.", "The formation energy is relative to fcc Sr (ferromagnetic in r²SCAN, unlike the real metal; the moments lower that metal by about 8 meV per Sr atom), fcc Ir and fcc Al."], "values": {"formation_energy_eV_per_atom": -0.695, "energy_above_hull_meV_per_atom": 26, "cohesive_energy_eV_per_atom": 4.72, "band_gap_eV": 0.0, "states_at_fermi_level_per_eV_per_atom": 0.32, "unenhanced_sommerfeld_coefficient_mJ_per_K2_per_mol_of_atoms": 0.74, "density_g_per_cm3": 6.14, "volume_Å3_per_atom": 22.58, "magnetic_order": "none", "formation_energy_with_spin_orbit_eV_per_atom": -0.689, "band_gap_with_spin_orbit_eV": 0.0, "states_at_fermi_level_with_spin_orbit_per_eV_per_atom": 0.32, "dimensions_of_bonding": 3, "is_polar": false, "nearest_neighbours_Å": {"Ir–Al": 2.52, "Sr–Al": 3.3}, "neighbours": {"Sr": "8 Al (2 at 3.30 and 6 at 3.42 Å) and 6 Ir at 3.76 Å", "Ir": "6 Al at 2.52 Å and 6 Sr at 3.76 Å", "Al": "3 Ir at 2.52 Å, 3 Al at 2.65 Å and 4 Sr (1 at 3.30 and 3 at 3.42 Å)"}, "lowest_mixture_of_other_formulas": [{"formula": "SrIr2Al3", "space_group": "Cmcm", "share_of_atoms": 0.5, "formation_energy_eV_per_atom": -0.823, "structure_is_from": "Alexandria"}, {"formula": "Sr2Ir3Al9", "space_group": "Cmcm", "share_of_atoms": 0.389, "formation_energy_eV_per_atom": -0.737, "structure_is_by_analogy": true}, {"formula": "Sr", "share_of_atoms": 0.111}], "energy_above_that_mixture_meV_per_atom": 3}, "structure": {"cell": {"a": 4.291, "c": 16.988}, "sites": [["Sr", "3a", 0, 0, 0], ["Ir", "3b", 0, 0, 0.5], ["Al", "6c", 0, 0, 0.1943]], "relaxed_in": "r²SCAN", "before_relaxation": {"source": "a calculated one from the Alexandria database", "space_group": "R-3m", "cell": {"a": 4.301, "c": 17.018}, "sites": [["Sr", "3a", 0, 0, 0], ["Ir", "3b", 0, 0, 0.5], ["Al", "6c", 0, 0, 0.1972]]}}, "notes_on_the_results": {"notes": ["The crystal lies 26 meV per atom above another structure of this formula, one built by analogy with a form of SrIrIn₂, in space group Cmcm. That structure has a formation energy of −0.721 eV per atom and 22.2 Å³ per atom, and is listed with 8 atoms in its primitive cell. On its own mesh of k-points, that structure's gap is zero in r²SCAN.", "No moments survive from a start with parallel spins."]}, "run_times": {"relaxation_and_ground_state": ["The learned potential PET-MAD, first guess at the structure, which DFT may not use (4 atoms): 16 s on 4 vCPUs (AMD EPYC).", "r²SCAN single point, 3 runs (4 atoms): from 5 s (320 k-points, spin-polarised, light settings) to 9 s (108 k-points, spin-polarised) on 4 vCPUs (Intel Xeon), summing to 19 s.", "r²SCAN relaxation (4 atoms, 500 k-points, 6 steps): 6 s on 4 vCPUs (AMD EPYC).", "r²SCAN relaxation (4 atoms, 2,560 k-points, 5 steps): 14 s on 16 vCPUs (Intel Xeon).", "r²SCAN single point with band energies (4 atoms, 675 k-points, bands at 264 k-points): 10 s on 4 vCPUs (Intel Xeon).", "r²SCAN single point with density of states (4 atoms, 1,568 k-points): 23 s on 4 vCPUs (Intel Xeon).", "r²SCAN+SOC single point with density of states (4 atoms, 1,568 k-points): 20 s on 16 vCPUs (Intel Xeon).", "Together these used 14 vCPU-minutes."]}}